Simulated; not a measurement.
{"formula": "Ti2MoSn", "space_group": "P4/mmm", "property": "orbital make-up of the electronic states", "method": {"name": "r²SCAN, with Löwdin's projections of the states", "program": "our DFT code", "known_error": "In our tests on 61 crystals, our DFT code and VASP agreed within 0.05 eV on a centre and 1 point on a share nine times in ten, but another choice of orbitals often changes a share by 10 to 60% of itself, and typically moves a centre by 0.1 eV, or by 0.3 for an early metal's d and 0.7 for a metal's p."}, "notes": ["Our DFT code projects the states on free atoms' orbitals, made orthogonal by Löwdin's method, and our own script averages over energy, so counts and shares are approximate.", "A shell's centre is the mean energy of the middle 80% of its filled states, over all its element's atoms, and its marks are the means around their 10% and 90% points. Its count includes its share of the bonds, so a formally empty shell has one too.", "Energies are from the Fermi level, and states are counted down to −17 eV. A shell may have gaps between its marks, so its centre is a mean and needn't be a level. Weight in a distant band can pull a mark far out, and the centre too.", "Densities of states are of both spins, and are converged to about 5%, except beside narrow peaks and in dips. Those at the Fermi level are averaged over about 0.1 eV, so beside a steep edge they take in its tail.", "The rest of the states lies in shells that aren't named, such as most elements' outer s, or in no orbital, as between the atoms. Most metals' empty p shells aren't projected on, so their neighbours' counts and shares take in part of that weight.", "These states are calculated without spin–orbit coupling, which would split Sn 5p."], "structure": {"cell": {"a": 4.403, "c": 3.52}, "sites": [["Ti", "2e", 0, 0.5, 0.5], ["Mo", "1a", 0, 0, 0], ["Sn", "1c", 0.5, 0.5, 0]], "relaxed_in": "r²SCAN", "starting_structure": "a calculated one from the Alexandria database"}, "values": {"filled_shells": {"Ti 3d": {"electrons_per_atom": 2.9, "centre_eV": -1.75, "lower_mark_eV": -4.1, "upper_mark_eV": -0.4}, "Mo 4d": {"electrons_per_atom": 5.5, "centre_eV": -1.88, "lower_mark_eV": -3.8, "upper_mark_eV": -0.9}, "Sn 5s": {"electrons_per_atom": 1.3, "centre_eV": -8.66, "lower_mark_eV": -9.7, "upper_mark_eV": -5.9}, "Sn 5p": {"electrons_per_atom": 3.1, "centre_eV": -3.51, "lower_mark_eV": -5.3, "upper_mark_eV": -1.4}}, "states_at_the_fermi_level_per_eV_per_atom": 0.48, "mean_states_per_eV_per_atom_in_ranges_from_the_fermi_level": {"−1.5 to 0 eV": 0.93, "−0.3 to 0 eV": 0.5, "0 to 0.3 eV": 0.56, "0 to 1.5 eV": 0.93}, "shares_at_the_fermi_level_percent": {"Ti 3d": 65, "Mo 4d": 22, "Sn 5p": 2, "the rest": 11}, "states_at_the_fermi_level_per_eV_per_atom_of_its_element": {"Ti 3d": 0.63, "Mo 4d": 0.43, "Sn 5s": 0.004, "Sn 5p": 0.03}}, "ground_state": {"method": "r²SCAN", "program": "our DFT code", "energy_above_hull_meV_per_atom": 60, "magnetic_order": "none"}, "notes_on_the_results": {"notes": ["Within 1.5 eV of the Fermi level the density of states, per eV and atom and averaged over about 0.1 eV, is highest (1.75) at the upper end of that range. Within 1.5 eV of the Fermi level it is lowest (0.45) at −0.05 eV.", "The remaining notes are on the crystal's structure and ground state.", "The crystal lies 60 meV per atom above another structure of this formula, one built by analogy with a form of Ti₂NbSn, in space group Cmcm."]}, "run_times": {"this_property": ["Our DFT code, r²SCAN single point with density of states (4 atoms, 640 k-points, 4,275-point k-mesh for the density of states): 23 s on 4 vCPUs (Intel Xeon)."]}}